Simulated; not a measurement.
{"formula": "RbIn2AcBr6", "space_group": "R3", "property": "refractive index and optical absorption", "method": {"name": "r²SCAN+rVV10 by independent particles, moved to HSE06's gap, without excitons, local fields, phonons or spin–orbit coupling", "program": "dft", "known_error": "In our tests on 54 crystals with direct gaps over 1.2 eV, it missed the refractive index measured below the gap by 3% on average, while Abbe numbers were about a quarter too high, and absorption near the edge was often only half the measured."}, "notes": ["The onsets share the error of HSE06's gap. In our tests on 31 oxides and halides of Zn, Cd, Ga, In, Ge, Sn or Sb, HSE06's gap was nearly always narrower than the measured one, by 0.55 eV on average.", "Coordinates of k are in the reciprocal axes of the conventional cell.", "The remaining notes are on the crystal's structure and ground state.", "The gap of a halide in r²SCAN+rVV10 is typically 25 to 35% too narrow, by our tests."], "caution": "Some of these results are doubtful; see the notes after them.", "structure": {"cell": {"a": 8.52, "c": 18.429}, "sites": [["Rb", "3a", 0, 0, 0], ["In", "3a", 0, 0, 0.2426], ["In", "3a", 0, 0, 0.762], ["Ac", "3a", 0, 0, 0.5309], ["Br", "9b", 0.0481, 0.3143, 0.13], ["Br", "9b", 0.08, 0.6842, 0.3103]], "relaxed_in": "r²SCAN+rVV10", "starting_structure": "a calculated one from the Alexandria database"}, "values": {"refractive_index_at_long_wavelengths": 1.95, "electronic_permittivity": 3.79, "refractive_index_at_589_nm": 2.03, "refractive_index_at_589_nm_by_polarisation": {"across c": 2.04, "along c": 2.01}, "birefringence_at_long_wavelengths": 0.023, "birefringence_at_589_nm": 0.025, "abbe_number": 16, "onset_of_direct_absorption_at_1_per_μm_eV": 4.1, "onset_above_band_gap_eV": 0.18, "onset_of_direct_absorption_at_10_per_μm_eV": 4.14, "direct_absorption_at_589_nm_per_μm": 0, "efficiency_of_an_ideal_solar_cell_0.5_μm_thick_by_direct_absorption_percent": 0.0}, "ground_state": {"method": "r²SCAN+rVV10", "program": "dft", "energy_above_hull_meV_per_atom": 102, "magnetic_order": "none"}, "notes_on_the_results": {"notes": ["Every transition is moved up by 0.49 eV, which makes the least direct gap 4.10 eV, as in HSE06. The band gap in HSE06 is 3.91 eV, and without phonons nothing is absorbed between the two.", "The transition across r²SCAN+rVV10's least direct gap, at a point near k = (0.14, 0.33, 0.99), is weak: its Kane energy 2|p|²/m is 0.64 eV, as a mean over polarisations (0.84 across c and 0.22 along c). The first transition at that point whose mean Kane energy is 1 eV or more lies 0.20 eV higher. But absorption is strong just above that gap, so the transition across the least direct gap doesn't describe the edge.", "Up to 11 eV, the mean ε₂, smoothed by 0.1 eV, has peaks of 5.1 at 4.4 eV, 5.3 at 5.9 eV and 4.0 at 8.9 eV.", "Spin–orbit coupling, which is left out, narrows the least direct gap by 0.10 eV, and may move the onsets by as much.", "The remaining notes are on the crystal's structure and ground state.", "The crystal's relaxation moved far from the starting structure."]}, "run_times": {"this_property": ["HSE06 single point with band energies (10 atoms, 16 k-points, bands at 4 k-points): 45 s on 16 vCPUs (Intel Xeon).", "r²SCAN+rVV10 single point with independent-particle optics, 2 runs (10 atoms, 50 k-points): 76 s (1 k-point for the optics, 42 empty bands) and 8.9 min (77 empty bands, k·p interpolation between the k-points) on 4 vCPUs (Intel Xeon).", "Together these used 53 vCPU-minutes."]}}